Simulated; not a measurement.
{"formula": "Ga2SeS2", "space_group": "I4_1md", "property": "band gap", "method": {"name": "HSE06, without phonons or spin–orbit coupling, but for the values that name the coupling", "program": "dft", "known_error": "In our tests on 150 semiconductors to which it gave 1 to 4 eV, HSE06 missed the measured gap by 0.3 eV on average, and was up to about 1 eV too narrow in ionic ones."}, "structure": {"cell": {"a": 6.854, "c": 10.354}, "sites": [["Ga", "8b", 0, 0.2292, 0], ["Se", "4a", 0, 0, 0.6108], ["S", "8b", 0, 0.252, 0.2198]], "relaxed_in": "r²SCAN+rVV10", "starting_structure": "a calculated one from the Open Quantum Materials Database"}, "values": {"band_gap_eV": 3.51, "gap_type": "direct", "valence_top_at": "Γ", "conduction_bottom_at": "Γ", "least_direct_gap_eV": 3.51, "band_gap_with_spin_orbit_eV": 3.46}, "ground_state": {"method": "r²SCAN+rVV10", "program": "dft", "energy_above_hull_meV_per_atom": 9, "band_gap_eV": 2.89, "magnetic_order": "none"}, "notes_on_the_results": {"notes": ["The gap with spin–orbit coupling is HSE06's, less the 0.05 eV that the coupling takes from the gap in r²SCAN on this structure."]}, "run_times": {"this_property": ["HSE06 single point with band energies (10 atoms, 75 k-points, bands at 4 k-points): 56 s on 16 vCPUs (AMD EPYC).", "r²SCAN single point, 2 runs (10 atoms): 8 s (75 k-points) and 17 s (200 k-points) on 4 vCPUs (AMD EPYC).", "r²SCAN single point with band energies, 2 runs (10 atoms, 75 k-points): 10 s (bands at 18 k-points) and 17 s (bands at 42 k-points) on 4 vCPUs (AMD EPYC).", "r²SCAN+SOC single point with band energies (10 atoms, 75 k-points, with a search for the band edges over many further k-points): 43 s on 16 vCPUs (AMD EPYC).", "Together these used 30 vCPU-minutes.", "Of these, the runs added for a study of the band edges with spin–orbit coupling (methods run: r²SCAN, r²SCAN+SOC) used 15 vCPU-minutes.", "A calculation may also rest on runs that weren't added for it."]}}